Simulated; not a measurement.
{"formula": "C11H13ClF3N3O4S3", "space_group": "Cc", "property": "electric field gradients and quadrupole couplings", "method": {"name": "r²SCAN+rVV10", "program": "dft", "known_error": "In our tests on 74 crystals, 83 quadrupole couplings of various elements lay typically 10% from the measured ones, and within 25% four times in five, though small ones can be far off."}, "notes": ["The gradients are for atoms at rest. Vzz is the tensor's principal value of largest size. A coupling is the size of eQVzz/h, for the isotope's tabulated quadrupole moment Q (Stone, IAEA, INDC(NDS)-0833, 2021). A site's number counts its element's sites in the structure's order.", "Our tests had no ²H, and no ¹⁴N in a molecule. Where water or a CH₃, NH₃ or NH₄ group turns, a measured coupling is an average, and can be far smaller.", "The remaining notes are on the crystal's structure and ground state.", "In a crystal of molecules, the gap in r²SCAN+rVV10 was typically 35 to 45% narrower than by G₀W₀ in our tests."], "caution": "Some of these results are doubtful; see the notes after them.", "values": {"sites": {"C1": {"Vzz_1e21_V_per_m2": 1.5, "asymmetry": 0.33}, "C2": {"Vzz_1e21_V_per_m2": -3.38, "asymmetry": 0.52}, "C3": {"Vzz_1e21_V_per_m2": 3.4, "asymmetry": 0.27}, "C4": {"Vzz_1e21_V_per_m2": 1.21, "asymmetry": 0.61}, "C5": {"Vzz_1e21_V_per_m2": -4.25, "asymmetry": 0.01}, "C6": {"Vzz_1e21_V_per_m2": 2.33, "asymmetry": 0.8}, "C7": {"Vzz_1e21_V_per_m2": 3.72, "asymmetry": 0.19}, "C8": {"Vzz_1e21_V_per_m2": 2.4, "asymmetry": 0.75}, "C9": {"Vzz_1e21_V_per_m2": -2.92, "asymmetry": 0.82}, "C10": {"Vzz_1e21_V_per_m2": 2.6, "asymmetry": 0.83}, "C11": {"Vzz_1e21_V_per_m2": 1.48, "asymmetry": 0.52}, "H1": {"Vzz_1e21_V_per_m2": 3.43, "asymmetry": 0.16, "isotope": "2H", "quadrupole_coupling_size_MHz": 0.237, "highest_NQR_line_MHz": 0.187}, "H2": {"Vzz_1e21_V_per_m2": 3.26, "asymmetry": 0.19, "isotope": "2H", "quadrupole_coupling_size_MHz": 0.225, "highest_NQR_line_MHz": 0.179}, "H3": {"Vzz_1e21_V_per_m2": 2.8, "asymmetry": 0.05, "isotope": "2H", "quadrupole_coupling_size_MHz": 0.193, "highest_NQR_line_MHz": 0.148}, "H4": {"Vzz_1e21_V_per_m2": 2.69, "asymmetry": 0.05, "isotope": "2H", "quadrupole_coupling_size_MHz": 0.186, "highest_NQR_line_MHz": 0.142}, "H5": {"Vzz_1e21_V_per_m2": 2.77, "asymmetry": 0.08, "isotope": "2H", "quadrupole_coupling_size_MHz": 0.191, "highest_NQR_line_MHz": 0.147}, "H6": {"Vzz_1e21_V_per_m2": 2.7, "asymmetry": 0.04, "isotope": "2H", "quadrupole_coupling_size_MHz": 0.186, "highest_NQR_line_MHz": 0.142}, "H7": {"Vzz_1e21_V_per_m2": 2.69, "asymmetry": 0.04, "isotope": "2H", "quadrupole_coupling_size_MHz": 0.186, "highest_NQR_line_MHz": 0.141}, "H8": {"Vzz_1e21_V_per_m2": 2.66, "asymmetry": 0.07, "isotope": "2H", "quadrupole_coupling_size_MHz": 0.184, "highest_NQR_line_MHz": 0.141}, "H9": {"Vzz_1e21_V_per_m2": 2.72, "asymmetry": 0.08, "isotope": "2H", "quadrupole_coupling_size_MHz": 0.188, "highest_NQR_line_MHz": 0.145}, "H10": {"Vzz_1e21_V_per_m2": 2.73, "asymmetry": 0.02, "isotope": "2H", "quadrupole_coupling_size_MHz": 0.189, "highest_NQR_line_MHz": 0.143}, "H11": {"Vzz_1e21_V_per_m2": 3.37, "asymmetry": 0.23, "isotope": "2H", "quadrupole_coupling_size_MHz": 0.233, "highest_NQR_line_MHz": 0.188}, "H12": {"Vzz_1e21_V_per_m2": 2.84, "asymmetry": 0.11, "isotope": "2H", "quadrupole_coupling_size_MHz": 0.197, "highest_NQR_line_MHz": 0.153}, "H13": {"Vzz_1e21_V_per_m2": 2.51, "asymmetry": 0.02, "isotope": "2H", "quadrupole_coupling_size_MHz": 0.174, "highest_NQR_line_MHz": 0.131}, "O1": {"Vzz_1e21_V_per_m2": 11.8, "asymmetry": 0.1, "isotope": "17O", "quadrupole_coupling_size_MHz": 7.29, "highest_NQR_line_MHz": 2.18}, "O2": {"Vzz_1e21_V_per_m2": 11.6, "asymmetry": 0.21, "isotope": "17O", "quadrupole_coupling_size_MHz": 7.2, "highest_NQR_line_MHz": 2.14}, "O3": {"Vzz_1e21_V_per_m2": 12.1, "asymmetry": 0.11, "isotope": "17O", "quadrupole_coupling_size_MHz": 7.52, "highest_NQR_line_MHz": 2.25}, "O4": {"Vzz_1e21_V_per_m2": 11.9, "asymmetry": 0.12, "isotope": "17O", "quadrupole_coupling_size_MHz": 7.34, "highest_NQR_line_MHz": 2.2}, "N1": {"Vzz_1e21_V_per_m2": -8.91, "asymmetry": 0.41, "isotope": "14N", "quadrupole_coupling_size_MHz": 4.41, "highest_NQR_line_MHz": 3.76}, "N2": {"Vzz_1e21_V_per_m2": -10.9, "asymmetry": 0.12, "isotope": "14N", "quadrupole_coupling_size_MHz": 5.39, "highest_NQR_line_MHz": 4.2}, "N3": {"Vzz_1e21_V_per_m2": -9.13, "asymmetry": 0.27, "isotope": "14N", "quadrupole_coupling_size_MHz": 4.51, "highest_NQR_line_MHz": 3.69}, "S1": {"Vzz_1e21_V_per_m2": 2.78, "asymmetry": 0.36, "isotope": "33S", "quadrupole_coupling_size_MHz": 4.67, "highest_NQR_line_MHz": 2.39}, "S2": {"Vzz_1e21_V_per_m2": -27.3, "asymmetry": 0.64, "isotope": "33S", "quadrupole_coupling_size_MHz": 45.9, "highest_NQR_line_MHz": 24.4}, "S3": {"Vzz_1e21_V_per_m2": 2.62, "asymmetry": 0.3, "isotope": "33S", "quadrupole_coupling_size_MHz": 4.4, "highest_NQR_line_MHz": 2.23}, "Cl": {"Vzz_1e21_V_per_m2": 36.1, "asymmetry": 0.14, "Vzz_axis": "towards a neighbouring C", "isotope": "35Cl", "quadrupole_coupling_size_MHz": 71.4, "highest_NQR_line_MHz": 35.8}, "F1": {"Vzz_1e21_V_per_m2": 27.2, "asymmetry": 0.03}, "F2": {"Vzz_1e21_V_per_m2": 27.2, "asymmetry": 0.03}, "F3": {"Vzz_1e21_V_per_m2": 27.1, "asymmetry": 0.05}}}, "structure": {"cell": {"a": 14.109, "b": 9.449, "c": 13.725, "beta": 116.18}, "sites": [["C", "4a", 0, 0.0359, 0], ["C", "4a", 0.0207, 0.3066, 0.9364], ["C", "4a", 0.0574, 0.1354, 0.0777], ["C", "4a", 0.0708, 0.2713, 0.0476], ["C", "4a", 0.2496, 0.0738, 0.4773], ["C", "4a", 0.2768, 0.2251, 0.5142], ["C", "4a", 0.2756, 0.3517, 0.9136], ["C", "4a", 0.3289, 0.239, 0.7392], ["C", "4a", 0.4057, 0.3215, 0.8378], ["C", "4a", 0.4561, 0.4322, 0.3878], ["C", "4a", 0.4646, 0.2914, 0.3582], ["H", "4a", 0.011, 0.477, 0.1698], ["H", "4a", 0.0577, 0.4071, 0.6045], ["H", "4a", 0.0925, 0.1081, 0.163], ["H", "4a", 0.2086, 0.2772, 0.5155], ["H", "4a", 0.2182, 0.277, 0.8581], ["H", "4a", 0.2522, 0.2908, 0.7007], ["H", "4a", 0.2969, 0.2787, 0.4553], ["H", "4a", 0.2566, 0.4579, 0.8785], ["H", "4a", 0.2714, 0.3496, 0.9907], ["H", "4a", 0.3204, 0.1318, 0.7637], ["H", "4a", 0.3703, 0.4995, 0.7321], ["H", "4a", 0.4288, 0.2626, 0.2732], ["H", "4a", 0.4851, 0.2772, 0.8643], ["O", "4a", 0.0723, 0.2192, 0.5572], ["O", "4a", 0.1894, 0.3107, 0.2505], ["O", "4a", 0.2211, 0.4591, 0.1177], ["O", "4a", 0.4518, 0.3754, 0.1278], ["N", "4a", 0.0742, 0.4859, 0.6604], ["N", "4a", 0.3816, 0.3052, 0.9311], ["N", "4a", 0.4065, 0.4697, 0.8111], ["S", "4a", 0.1487, 0.3901, 0.1508], ["S", "4a", 0.3884, 0.2394, 0.6456], ["S", "4a", 0.4817, 0.3671, 0.0407], ["Cl", "4a", 0.0278, 0.4771, 0.8937], ["F", "4a", 0.1573, 0.0659, 0.3864], ["F", "4a", 0.2401, 0.0089, 0.0523], ["F", "4a", 0.3239, 0.0135, 0.454]], "relaxed_in": "r²SCAN+rVV10", "starting_structure": "a measured one from the Crystallography Open Database"}, "ground_state": {"method": "r²SCAN+rVV10", "program": "dft", "energy_above_hull_meV_per_atom": 298, "magnetic_order": "none"}, "notes_on_the_results": {"notes": ["Among the atoms of Cl, Vzz lies along 2 different directions.", "By Löwdin's projections, Cl's p orbital along the axis of Vzz holds 1.27 electrons, and the two across it 1.93 each on average. These counts move charge from anions to cations, so they compare only between sites with like neighbours, and to about 0.03 electron. In our tests such counts followed large changes of a gradient, but not always those of about 10%.", "Where the asymmetry is near 1, Vzz's sign and axis say little.", "The remaining notes are on the crystal's structure and ground state.", "The crystal's relaxation moved far from the starting structure."]}, "run_times": {"this_property": ["r²SCAN+rVV10 single point with electric field gradients (76 atoms, 63 k-points): 61 s on 16 vCPUs (Intel Xeon).", "r²SCAN+rVV10 single point (76 atoms, 63 k-points): 2.1 min on 16 vCPUs (Intel Xeon).", "Together these used 50 vCPU-minutes."]}}